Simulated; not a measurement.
{"formula": "CdIn4As4Se", "space_group": "R3m", "property": "point defect", "of": {"defect": "O on As's site", "site": ["As", "3a", 0, 0, 0.049]}, "method": {"name": "r²SCAN+rVV10 supercell at one k-point, searched from several starting structures in PBEsol, corrected for its size, and set against HSE06's band edges", "program": "VASP 6.6.1, with our DFT code for the band edges and the permittivity, and pydefect 0.10.1 for the correction"}, "notes": ["O₂ is taken as no richer than at 1000 K and 1 bar, and all else is at 0 K."], "caution": "Some of these results are doubtful; see the notes after them.", "values": {"host_band_gap_eV": 0.43, "stable_charges": [1, 0], "transition_levels": [{"charges": "+1/0", "above_valence_band_eV": 0.43, "below_conduction_band_eV": 0.01, "kind": "shallow donor"}], "formation_energy_with_fermi_level_at_valence_band_top_eV": {"+1": 1.0, "0": 1.43}, "formation_energy_with_fermi_level_in_mid_gap_eV": 1.22, "growth_for_these_energies": {"favours_the_defect": "most", "chemical_potentials_from_elements_at_0_K_eV": {"O": -3.18, "As": -0.72}, "in_equilibrium_with": ["the phases into which the crystal would decompose, in its place", "elemental In", "solid InAs from the Materials Project", "solid In₂O₃ from the Materials Project"]}}, "structure": {"cell": {"a": 4.299, "c": 52.852}, "sites": [["Cd", "3a", 0, 0, 0], ["In", "3a", 0, 0, 0.1983], ["In", "3a", 0, 0, 0.3986], ["In", "3a", 0, 0, 0.5978], ["In", "3a", 0, 0, 0.7984], ["As", "3a", 0, 0, 0.049], ["As", "3a", 0, 0, 0.2484], ["As", "3a", 0, 0, 0.4488], ["As", "3a", 0, 0, 0.8486], ["Se", "3a", 0, 0, 0.6474]], "relaxed_in": "r²SCAN+rVV10", "starting_structure": "a calculated one, made by putting other elements into a structure from the Materials Project or the Crystallography Open Database and relaxing it with the learned potential PET-OMat"}, "ground_state": {"method": "r²SCAN+rVV10", "program": "our DFT code", "energy_above_hull_meV_per_atom": 8, "magnetic_order": "none"}, "notes_on_the_results": {"notes": ["Charges from +1 to −1 were calculated, in a supercell of 70 atoms whose images lie 11.4 Å apart. There, at one mean-value k-point, away from Γ, VASP relaxed 13 defect structures with PBEsol, and then, with r²SCAN+rVV10, the best at each charge that the defect held. A relaxation stops, often at its first step in the second functional, once it is predicted to gain under 4 meV more in the first or 8 meV in the second, and that gain is counted. One that runs out of steps may have up to 50 meV left. The size correction (after Kumagai and Oba) uses a static permittivity of 12.9 to 13.0 by axis, from our DFT code's perturbation theory with r²SCAN. That functional gives this crystal a direct gap of only 0.16 eV, so the permittivity is a rough one, from a coarse k-mesh that avoids the points of high symmetry. Of three sites it is on the one that is lowest at a charge of +1, by 0.05 and 0.25 eV in PBEsol. Its other charges were started only there, and on another site its levels may differ. Of the four sites that As has, only three were calculated.", "Aligned by the mean electrostatic potential, HSE06's valence-band top lies 0.14 eV below r²SCAN+rVV10's, and its conduction-band bottom 0.16 eV above r²SCAN+rVV10's, whose gap is 0.13 eV with the supercell's settings. Unless it is said below, a deep level stays put while those edges move, so its depth changes by that edge's shift.", "The level (+1/0) is shallow: no deeper state of its electron was found by a search that began in PBEsol, and a hydrogen-like model with a calculated band mass of 0.054 free-electron masses binds it by under 0.01 eV.", "At a charge of +1, it has 3 In at 2.33 Å and 1 Cd at 2.35 Å, where As had 1 Cd at 2.59 Å and 3 In at 2.63 Å.", "These energies put the crystal 8 meV per atom above its competing phases of other formulas, which is within the functional's error, so it is taken as level with them, which narrows the chemical potentials' range or fixes them.", "At a charge of −1 the extra electrons spread widely from each of the search's usual starting structures that settled in PBEsol, whose conduction band lies too low. So four distorted starting structures were relaxed again at a k-point where that band lies 0.36 eV higher. The lowest structure that kept those electrons localised was relaxed in r²SCAN+rVV10 at the usual k-point, and kept them there too.", "With the Fermi level at the valence-band top, the formation energy is 2.83 eV at a charge of −1. By these runs that charge is never stable, and in a larger cell the defect may not keep it.", "With so narrow a gap in r²SCAN the bands are far from parabolic, so the band mass is rough, and so is a shallow level's depth. Only the nearest neighbours are listed, so longer bonds may be left out.", "The remaining notes are on the crystal's structure and ground state.", "In r²SCAN+rVV10, a gap as narrow as this crystal's is often half the real one, or less."], "on_the_method": {"known_error": "Twenty donors' levels were 0.15 eV from measured ones on average, but the seven deeper than 0.1 eV were 0.4 off and the worst 1.4; formation energies were 0.5 eV off for Schottky and Frenkel pairs, nearly all in halides, and a like calculation of neutral oxygen vacancies was 0.8 eV off."}}, "run_times": {"this_property": ["Our DFT code, r²SCAN single point, 2 runs (10 atoms): 9 s (49 k-points) and 22 s (169 k-points) on 4 vCPUs (AMD EPYC).", "Our DFT code, r²SCAN single point with band energies, 3 runs (10 atoms, 100 k-points): from 14 s (bands at 8 k-points) to 24 s (bands at 55 k-points) on 4 vCPUs (AMD EPYC), summing to 55 s.", "Our DFT code, HSE06 single point (10 atoms, 64 k-points): 96 s on 16 vCPUs (Intel Xeon).", "Our DFT code, HSE06 single point with band energies (10 atoms, 64 k-points, bands at 3 k-points): 1.9 min on 16 vCPUs (Intel Xeon 6975P-C).", "Our DFT code, r²SCAN single point with band energies (10 atoms, 100 k-points, bands at 4 k-points): 31 s on 4 vCPUs (Intel Xeon Platinum 8124M).", "Our DFT code, r²SCAN DFPT permittivity and Born charges with their ground state (10 atoms, 25 k-points): 6.9 min on 4 vCPUs (AMD EPYC).", "Our DFT code, r²SCAN DFPT Γ-point phonons with their ground state (10 atoms, 25 k-points): 43 min on 4 vCPUs (Intel Xeon Platinum 8488C).", "pydefect, finite-size charge corrections, 16 runs: 2 to 3 s each on 4 vCPUs, summing to 34 s.", "Its runs, timed or not, include those on the perfect crystal, and any on an element, but not those behind its hull of competing phases."]}}